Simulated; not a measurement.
{"formula": "V2Rh3Pd", "space_group": "Cmmm", "property": "magnetic moments under pressure", "method": {"name": "r²SCAN, from cells of slightly less and more volume with the shape and atoms relaxed, at 0 K", "program": "dft", "known_error": "In our tests of r²SCAN on three strongly magnetic metals, the net moment's fall with pressure was within 12% of the measured one in two of them, but three times too small in YFe₂, and in 29 crystals whose d ln m/d ln V was 1 or more, another meta-GGA found no magnetic order in half, and typically differed by a factor of two in the rest."}, "notes": ["The remaining notes are on the crystal's structure and ground state.", "r²SCAN can give a metal moments that are too large, or that the real one lacks, and can choose the wrong order."], "caution": "The crystal's structure or ground state is in some doubt; see the notes after the results.", "values": {"log_moment_slope_with_log_volume": 4.17, "hydrostatic_bulk_modulus_GPa": 240}, "structure": {"cell": {"a": 3.878, "b": 11.542, "c": 3.67}, "sites": [["V", "4i", 0, 0.335, 0], ["Rh", "2c", 0.5, 0, 0.5], ["Rh", "4j", 0, 0.1698, 0.5], ["Pd", "2a", 0, 0, 0]], "relaxed_in": "r²SCAN", "starting_structure": "a calculated one from the Alexandria database"}, "ground_state": {"method": "r²SCAN", "program": "dft", "energy_above_hull_meV_per_atom": 36, "magnetic_order": "ferromagnetic", "kind_of_order_is_decided_in_this_method": false}, "notes_on_the_results": {"notes": ["With 2% less and more volume (steps of 0.02 in ln V), and the shape and atoms relaxed, in the same magnetic order, the pressure changes by +5.06 and −4.55 GPa, which is a bulk modulus of 240 GPa. Each 1% of volume changes a by 0.36%, b by 0.33% and c by 0.32%.", "The integral of the spin density's size, which is 0.42 μB per atom, changes by −7.65% when squeezed and by +9.03% when stretched, so d ln m/d ln V is 4.17. The net moment changes by −0.047 and +0.053 μB per formula unit.", "The remaining notes are on the crystal's structure and ground state.", "The magnetic order is undecided, since the lowest states are too close to rank with confidence."]}, "run_times": {"this_property": ["r²SCAN relaxation in a fixed cell, 6 runs (6 atoms, 1,080 k-points, spin-polarised): from 11 s (2 steps) to 36 s (3 steps) on 16 vCPUs, summing to 2.0 min."]}}